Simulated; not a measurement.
{"formula": "C14H10N2O", "space_group": "P-1", "property": "band gap", "method": {"name": "HSE06, without phonons or spin–orbit coupling, but for the values that name the coupling", "program": "dft", "known_error": ""}, "notes": ["HSE06's band edges were sought on its k-mesh, at points where the ground state's bands lie at or near their edges, and where its own levels pointed to a narrower gap. So a place that symmetry doesn't fix is usually taken from those bands, and is only rough.", "Coordinates of k are in the reciprocal axes of the conventional cell."], "values": {"band_gap_eV": 3.67, "gap_type": "indirect, but nearly direct", "valence_top_at": "zone-boundary point k = (0.5, 0.5, 0.5)", "conduction_bottom_at": "near k = (0.36, 0.44, 0.13)", "least_direct_gap_eV": 3.69, "least_direct_gap_at": "near k = (0.42, 0.46, 0.22)", "band_gap_with_spin_orbit_eV": 3.68}, "structure": {"cell": {"a": 7.802, "b": 8.614, "c": 8.761, "alpha": 67.04, "beta": 73.76, "gamma": 74.84}, "sites": [["C", "2i", 0.0026, 0.3322, 0.2183], ["C", "2i", 0.0464, 0.9311, 0.7889], ["C", "2i", 0.0517, 0.5148, 0.7412], ["C", "2i", 0.0635, 0.5961, 0.2152], ["C", "2i", 0.11, 0.7912, 0.7345], ["C", "2i", 0.1295, 0.0446, 0.1171], ["C", "2i", 0.179, 0.3061, 0.121], ["C", "2i", 0.245, 0.5657, 0.1226], ["C", "2i", 0.2428, 0.1607, 0.0733], ["C", "2i", 0.2911, 0.7762, 0.625], ["C", "2i", 0.3194, 0.743, 0.475], ["C", "2i", 0.392, 0.2082, 0.4455], ["C", "2i", 0.4412, 0.8015, 0.6638], ["C", "2i", 0.4918, 0.7343, 0.3752], ["H", "2i", 0.0195, 0.711, 0.248], ["H", "2i", 0.1333, 0.0249, 0.7531], ["H", "2i", 0.188, 0.484, 0.6743], ["H", "2i", 0.18, 0.9315, 0.0807], ["H", "2i", 0.2084, 0.7267, 0.4342], ["H", "2i", 0.2745, 0.1864, 0.4181], ["H", "2i", 0.38, 0.1414, 0.0024], ["H", "2i", 0.4205, 0.3992, 0.01], ["H", "2i", 0.4272, 0.8281, 0.7783], ["H", "2i", 0.4866, 0.2939, 0.7398], ["O", "2i", 0.3594, 0.6601, 0.0839], ["N", "2i", 0.2888, 0.4245, 0.0752], ["N", "2i", 0.3641, 0.2418, 0.5878]], "relaxed_in": "r²SCAN+rVV10", "starting_structure": "a measured one from the Crystallography Open Database"}, "ground_state": {"method": "r²SCAN+rVV10", "program": "dft", "energy_above_hull_meV_per_atom": 184, "band_gap_eV": 2.94, "magnetic_order": "none"}, "notes_on_the_results": {"notes": ["At their nearest, the two edges' k-points lie 0.28 Å⁻¹ apart.", "The gap with spin–orbit coupling is HSE06's, plus the 0.01 eV that the coupling adds to the gap in r²SCAN on this structure."]}, "run_times": {"this_property": ["HSE06 single point with band energies (54 atoms, 3×3×3 k-mesh, bands at 9 k-points): 47 s on 32 vCPUs (Intel Xeon).", "r²SCAN single point, 2 runs (54 atoms): 6 s (3×3×3 k-mesh) and 11 s (80 k-points) on 16 vCPUs.", "r²SCAN single point with band energies, 3 runs (54 atoms, 3×3×3 k-mesh): from 9 s (bands at 15 k-points) to 29 s (bands at 106 k-points) on 16 vCPUs, summing to 49 s.", "r²SCAN+SOC single point with band energies (54 atoms, 3×3×3 k-mesh, with a search for the band edges over many further k-points): 42 s on 16 vCPUs (Intel Xeon).", "Together these used 54 vCPU-minutes.", "Of these, the runs added for a study of the band edges with spin–orbit coupling (methods run: r²SCAN, r²SCAN+SOC) used 29 vCPU-minutes.", "A calculation may also rest on runs that weren't added for it."]}}